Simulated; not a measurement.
{"formula": "La2CuSn3", "space_group": "Fmmm", "property": "electric field gradients and quadrupole couplings", "method": {"name": "r²SCAN", "program": "dft", "known_error": "In our tests on 74 crystals, 83 quadrupole couplings of various elements lay typically 10% from the measured ones, and within 25% four times in five, though small ones can be far off."}, "notes": ["The gradients are for atoms at rest. Vzz is the tensor's principal value of largest size. A coupling is the size of eQVzz/h, for the isotope's tabulated quadrupole moment Q (Stone, IAEA, INDC(NDS)-0833, 2021). A site's number counts its element's sites in the structure's order.", "Spin–orbit coupling is left out, which can move the gradients at and beside Sn. In our tests it moved some heavy elements' by next to nothing, and Bi's in Bi₂Se₃ by over half."], "caution": "Some of these results are doubtful; see the notes after them.", "structure": {"cell": {"a": 9.219, "b": 8.954, "c": 15.942}, "sites": [["La", "8f", 0.25, 0.25, 0.25], ["La", "8h", 0, 0.2398, 0], ["Cu", "8i", 0, 0, 0.3306], ["Sn", "8i", 0, 0, 0.1736], ["Sn", "16n", 0.2295, 0, 0.4121]], "relaxed_in": "r²SCAN", "starting_structure": "a guess, made by putting other elements into a known structure and scaling its cell"}, "values": {"sites": {"La1": {"Vzz_1e21_V_per_m2": -1.47, "asymmetry": 0.5, "isotope": "139La", "quadrupole_coupling_size_MHz": 7.31, "highest_NQR_line_MHz": 1.53}, "La2": {"Vzz_1e21_V_per_m2": -2.27, "asymmetry": 0.53, "isotope": "139La", "quadrupole_coupling_size_MHz": 11.3, "highest_NQR_line_MHz": 2.35}, "Cu": {"Vzz_1e21_V_per_m2": -0.43, "asymmetry": 0.05, "Vzz_axis": "along c (towards a neighbouring Sn)", "isotope": "63Cu", "quadrupole_coupling_size_MHz": 2.31, "highest_NQR_line_MHz": 1.16}, "Sn1": {"Vzz_1e21_V_per_m2": 16.2, "asymmetry": 0.8}, "Sn2": {"Vzz_1e21_V_per_m2": 13.4, "asymmetry": 0.82}}}, "ground_state": {"method": "r²SCAN", "program": "dft", "energy_above_hull_meV_per_atom": 27, "magnetic_order": "none"}, "notes_on_the_results": {"notes": ["At Cu, a coarser mesh of k-points changes the gradient by 9%.", "By Löwdin's projections, Cu's d orbitals hold 9.75 electrons, and dxy + dx²−y² − (dxz + dyz)/2 − dz² is +0.03, with z along the axis of Vzz. These counts move charge from anions to cations, so they compare only between sites with like neighbours, and to about 0.03 electron. A positive imbalance makes Vzz more positive, but uneven p orbitals, which aren't counted, often outweigh it.", "At La1, La2, Sn1 and Sn2, a coarser mesh of k-points may change the gradient by up to a quarter, or by 0.04 × 10²¹ V/m² where it is small.", "Where the asymmetry is near 1, Vzz's sign and axis say little."]}, "run_times": {"this_property": ["r²SCAN single point with electric field gradients, 2 runs (12 atoms): 15 s (288 k-points) and 24 s (576 k-points) on 16 vCPUs (AMD EPYC).", "r²SCAN single point (12 atoms, 288 k-points): 20 s on 16 vCPUs (AMD EPYC).", "Together these used 16 vCPU-minutes."]}}